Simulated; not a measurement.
{"formula": "Rb2Po", "space_group": "Fm-3m", "property": "Bader charges", "method": {"name": "r²SCAN+rVV10, with Bader's analysis of the density", "program": "our DFT code", "known_error": "In our tests on over 100 crystals, our DFT code's and VASP's mean charges of an element differed by 0.01 e in the median, and by about 0.3 e at most, in perchlorates, where our DFT code's match a calculation with all the electrons."}, "notes": ["A Bader charge is not an oxidation state: in a salt it's usually smaller, and in an alloy it also counts how the atoms share the space.", "Our own script averages the atoms' charges, and gives any maximum of the density on a bond between two like atoms of a non-metal or metalloid to those atoms.", "The values leave out spin–orbit coupling.", "The remaining notes are on the crystal's structure and ground state.", "Nearly all the compounds of Po from which the hull is built are copies of like elements' compounds, so a missing competing phase is likelier than usual.", "Without spin–orbit coupling, the gap in r²SCAN+rVV10 of a compound of Pb, Bi or Po can be far wider than the real one, as it is in PbTe and Bi₂Te₃.", "With spin–orbit coupling a gap in r²SCAN+rVV10 is usually too narrow, so it needn't be nearer the real one than the gap without."], "caution": "The crystal's structure or ground state is in some doubt; see the notes after the results.", "structure": {"cell": {"a": 8.652}, "sites": [["Rb", "8c", 0.25, 0.25, 0.25], ["Po", "4a", 0, 0, 0]], "relaxed_in": "r²SCAN+rVV10", "starting_structure": "a guess, made by putting other elements into another crystal's structure, with its cell estimated from like compounds, by learned potentials and a fit to DFT's volumes"}, "values": {"mean_charges_e": {"Rb": 0.75, "Po": -1.5}, "mean_basin_volumes_Å3": {"Rb": 34.2, "Po": 76.3}}, "ground_state": {"method": "r²SCAN+rVV10", "program": "our DFT code", "energy_above_hull_meV_per_atom": 9, "magnetic_order": "none"}, "notes_on_the_results": {"notes": ["The basins leave out 11% of the cell, where the density is under 0.001 electrons per bohr³.", "The remaining notes are on the crystal's structure and ground state.", "The crystal lies 9 meV per atom above another structure of this formula, one built by analogy with a form of Rb₂Te, in space group Pnma."]}, "run_times": {"this_property": ["Our DFT code, r²SCAN+rVV10 single point with Bader charges (3 atoms, 6×6×6 k-mesh): 6 s on 4 vCPUs (Intel Xeon)."]}}